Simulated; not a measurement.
{"formula": "Tl2BiGaI6", "space_group": "R3", "property": "orbital make-up of the electronic states", "method": {"name": "r²SCAN+rVV10, with Löwdin's projections of the states", "program": "our DFT code", "known_error": "In our tests on 61 crystals, our DFT code and VASP agreed within 0.05 eV on a centre and 1 point on a share nine times in ten, but another choice of orbitals often changes a share by 10 to 60% of itself, and typically moves a centre by 0.1 eV, or by 0.3 for an early metal's d and 0.7 for a metal's p."}, "notes": ["Our DFT code projects the states on free atoms' orbitals, made orthogonal by Löwdin's method, and our own script averages over energy, so counts and shares are approximate.", "A shell's centre is the mean energy of the middle 80% of its filled states, over all its element's atoms, and its marks are the means around their 10% and 90% points. Its count includes its share of the bonds, so a formally empty shell has one too.", "Energies are from the valence-band top, and states are counted down to −17 eV. A shell may have gaps between its marks, so its centre is a mean and needn't be a level. Weight in a distant band can pull a mark far out, and the centre too.", "The shares of the highest filled and the lowest empty state are means over any states that are degenerate with them. Those within 0.3 eV can differ, since a flatter band nearby can outweigh that state.", "The rest of the states lies in shells that aren't named, such as most elements' outer s, or in no orbital, as between the atoms.", "These states are calculated without spin–orbit coupling, which would split Bi 6p, I 5p and Tl 6p, and could mix or swap the make-up of the band edges.", "The remaining notes are on the crystal's structure and ground state.", "The ground state's two gaps alone don't show whether spin–orbit coupling has inverted the bands.", "Without spin–orbit coupling, the gap in r²SCAN+rVV10 of a compound of Pb, Bi or Po can be far wider than the real one, as it is in PbTe and Bi₂Te₃.", "With spin–orbit coupling a gap in r²SCAN+rVV10 is usually too narrow, unless the bands are inverted, so it needn't be nearer the real one than the gap without."], "structure": {"cell": {"a": 8.392, "c": 21.041}, "sites": [["Tl", "3a", 0, 0, 0], ["Tl", "3a", 0, 0, 0.4936], ["Bi", "3a", 0, 0, 0.7024], ["Ga", "3a", 0, 0, 0.2055], ["I", "9b", 0.0001, 0.4038, 0.4506], ["I", "9b", 0.0714, 0.7258, 0.2821]], "relaxed_in": "r²SCAN+rVV10", "starting_structure": "a calculated one from the Alexandria database"}, "values": {"filled_shells": {"Tl 6s": {"electrons_per_atom": 2.0, "centre_eV": -4.99, "lower_mark_eV": -5.8, "upper_mark_eV": -1.6}, "Tl 6p": {"electrons_per_atom": 0.9, "centre_eV": null, "lower_mark_eV": null, "upper_mark_eV": -2.0}, "Bi 6s": {"electrons_per_atom": 2.0, "centre_eV": -11.28, "lower_mark_eV": -13.7, "upper_mark_eV": -5.5}, "Bi 6p": {"electrons_per_atom": 2.3, "centre_eV": null, "lower_mark_eV": null, "upper_mark_eV": -2.4}, "Ga 4s": {"electrons_per_atom": 1.9, "centre_eV": -4.1, "lower_mark_eV": -6.5, "upper_mark_eV": -0.7}, "Ga 4p": {"electrons_per_atom": 1.2, "centre_eV": null, "lower_mark_eV": null, "upper_mark_eV": -2.2}, "I 5p": {"electrons_per_atom": 5.2, "centre_eV": -2.49, "lower_mark_eV": -4.6, "upper_mark_eV": -1.5}}, "shares_within_0.3_eV_of_the_valence_band_top_percent": {"I 5p": 56, "Ga 4s": 30, "Bi 6p": 5, "Bi 6s": 4, "Ga 4p": 2, "Tl 6s": 1, "Tl 6p": 1, "the rest": 2}, "shares_within_0.3_eV_of_the_conduction_band_bottom_percent": {"Bi 6p": 47, "Ga 4p": 21, "I 5p": 17, "Tl 6p": 4, "the rest": 11}, "shares_of_the_highest_filled_state_percent": {"I 5p": 58, "Ga 4s": 34, "Bi 6s": 5, "the rest": 1}, "shares_of_the_lowest_empty_state_percent": {"Bi 6p": 49, "Ga 4p": 26, "I 5p": 14, "Tl 6p": 1, "the rest": 11}}, "ground_state": {"method": "r²SCAN+rVV10", "program": "our DFT code", "energy_above_hull_meV_per_atom": 86, "magnetic_order": "none"}, "notes_on_the_results": {"notes": ["Part of Tl 6p lies far down, among the s bands, which pull its lower mark down to −13.0 eV, and can pull its centre too, which comes out at −4.13 eV, so neither is given as a value.", "Part of Bi 6p lies far down, among the s bands, which pull its lower mark down to −10.9 eV, and can pull its centre too, which comes out at −4.57 eV, so neither is given as a value.", "Part of Ga 4p lies far down, among the s bands, which pull its lower mark down to −12.9 eV, and can pull its centre too, which comes out at −4.99 eV, so neither is given as a value."]}, "run_times": {"this_property": ["Our DFT code, r²SCAN+rVV10 single point with density of states (10 atoms, 4×4×4 k-mesh, 8×8×8 k-mesh for the density of states): 57 s on 16 vCPUs (Intel Xeon)."]}}